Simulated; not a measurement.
{"formula": "CuIn2PS2", "space_group": "I-4m2", "property": "point defect", "of": {"defect": "S on P's site"}, "method": {"name": "r²SCAN supercell at one k-point, searched from several starting structures in PBEsol, corrected for its size, and set against HSE06's band edges", "program": "VASP 6.6.1, with our DFT code for the band edges and the permittivity, and pydefect 0.10.1 for the correction", "known_error": "This sort of defect wasn't checked systematically, but donors' levels deeper than 0.1 eV were 0.4 eV from measured ones on average, and anion vacancies' 0.6 eV; formation energies were 0.5 eV off for Schottky and Frenkel pairs, nearly all in halides, and a like calculation of neutral oxygen vacancies was 0.8 eV off."}, "notes": ["The remaining notes are on the crystal's structure and ground state.", "r²SCAN puts Cu's and Ag's filled d levels too high, so such a compound's gap is typically 0.6 to 1.1 eV too narrow, and can close."], "caution": "Some of these results are doubtful; see the notes after them.", "values": {"host_band_gap_eV": 0.98, "stable_charges": [1, 0], "transition_levels": [{"charges": "+1/0", "above_valence_band_eV": 0.97, "below_conduction_band_eV": 0.01, "kind": "shallow donor"}], "formation_energy_with_fermi_level_at_valence_band_top_eV": {"+1": -0.54, "0": 0.43}, "formation_energy_with_fermi_level_in_mid_gap_eV": -0.05, "growth_for_these_energies": {"favours_the_defect": "most", "chemical_potentials_from_elements_at_0_K_eV": {"S": -1.16, "P": -0.51}, "in_equilibrium_with": ["the phases into which the crystal would decompose, in its place", "solid InP from the Materials Project", "solid InS from the Materials Project"]}, "opposite_growth": {"chemical_potentials_from_elements_at_0_K_eV": {"S": -0.97, "P": -0.22}, "in_equilibrium_with": ["the phases into which the crystal would decompose, in its place", "solid InP from the Materials Project", "solid CuInS₂ from the Materials Project", "solid Cu₂P from Alexandria", "solid CuP₂ from the Materials Project"], "adds_to_formation_energy_eV": 0.11}}, "structure": {"cell": {"a": 4.039, "c": 16.707}, "sites": [["Cu", "2a", 0, 0, 0], ["In", "4e", 0, 0, 0.3409], ["P", "2c", 0, 0.5, 0.25], ["S", "4f", 0, 0.5, 0.5699]], "relaxed_in": "r²SCAN", "starting_structure": "a calculated one, made by putting other elements into a structure from the Materials Project or the Crystallography Open Database and relaxing it with the learned potential PET-OMat"}, "ground_state": {"method": "r²SCAN", "program": "our DFT code", "energy_above_hull_meV_per_atom": 16, "magnetic_order": "none"}, "notes_on_the_results": {"notes": ["Charges from +1 to −1 were calculated, in a supercell of 54 atoms whose images lie 12.0 Å apart. There, at one mean-value k-point, away from Γ, VASP relaxed eleven defect structures with PBEsol, and then, with r²SCAN, the best at each charge that the defect held. A relaxation stops, often at its first step in the second functional, once it is predicted to gain under 4 meV more in the first or 8 meV in the second, and that gain is counted. One that runs out of steps may have up to 50 meV left. The size correction (after Kumagai and Oba) uses a static permittivity of 11.1 to 11.8 by axis, from our DFT code's perturbation theory with r²SCAN. That functional gives this crystal a direct gap of only 0.22 eV, so the permittivity is a rough one, from a coarse k-mesh that avoids the points of high symmetry.", "Aligned by the mean electrostatic potential, HSE06's valence-band top lies 0.64 eV below r²SCAN's, and its conduction-band bottom 0.10 eV above r²SCAN's, whose gap is 0.24 eV with the supercell's settings. Unless it is said below, a deep level stays put while those edges move, so its depth changes by that edge's shift.", "The level (+1/0) is shallow: no deeper state of its electron was found by a search that began in PBEsol, and a hydrogen-like model with a calculated band mass of 0.11 free-electron masses binds it by roughly 0.011 eV.", "At a charge of +1, it has 4 In at 2.59 to 2.62 Å, where P had 4 In at 2.53 Å.", "These energies put the crystal 16 meV per atom above its competing phases of other formulas, which is within the functional's error, so it is taken as level with them, which narrows the chemical potentials' range or fixes them.", "At a charge of −1 the extra electrons spread widely from each of the search's usual starting structures that settled in PBEsol, whose conduction band lies too low. So four distorted starting structures were relaxed again at a k-point where that band lies 0.77 eV higher. The lowest structure that kept those electrons localised was relaxed in r²SCAN at the usual k-point, and kept them there too.", "With the Fermi level at the valence-band top, the formation energy is 2.44 eV at a charge of −1. By these runs that charge is never stable, and in a larger cell the defect may not keep it.", "With the Fermi level less than 0.54 eV above the valence-band top its energy is below zero, so it would form until it had pushed the Fermi level back.", "With so narrow a gap in r²SCAN the bands are far from parabolic, so the band mass is rough, and so is a shallow level's depth. Only the nearest neighbours are listed, so longer bonds may be left out."]}, "run_times": {"this_property": ["Our DFT code, r²SCAN single point (6 atoms, 64 k-points): 7 s on 4 vCPUs (AMD EPYC).", "Our DFT code, HSE06 single point with band energies, 2 runs (6 atoms, 147 k-points): 39 s (bands at 1 k-point) and 53 s (bands at 3 k-points) on 16 vCPUs (AMD EPYC).", "Our DFT code, HSE06 single point (6 atoms, 147 k-points): 48 s on 16 vCPUs (Intel Xeon).", "Our DFT code, r²SCAN single point with band energies (6 atoms, 147 k-points, bands at 4 k-points): 7 s on 4 vCPUs (AMD EPYC).", "Our DFT code, r²SCAN DFPT permittivity and Born charges with their ground state (6 atoms, 64 k-points): 2.6 min on 4 vCPUs (AMD EPYC).", "Our DFT code, r²SCAN DFPT Γ-point phonons with their ground state (6 atoms, 64 k-points): 11 min on 4 vCPUs (AMD EPYC).", "pydefect, finite-size charge corrections, 11 runs: 2 to 3 s each on 4 vCPUs, summing to 23 s.", "Its runs, timed or not, include those on the perfect crystal, and any on an element, but not those behind its hull of competing phases."]}}